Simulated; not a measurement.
{"formula": "WC", "space_group": "P-6m2", "property": "vacancy", "of": {"defect": "W vacancy", "charge": 0}, "method": {"name": "r²SCAN supercell, relaxed in a fixed cell", "program": "dft", "known_error": "In 25 pure metals the vacancy's energy was 0.3 eV from the measured one on average and up to 1.1 eV off; no alloy or metallic compound was checked, and of magnetic compounds only two oxides, whose O vacancies were 0.3 and 0.9 eV too high."}, "notes": ["It is in a supercell of 64 atoms that repeats every 9.6 Å.", "In the compound the chemical potential of W is at most its element's, and wherever it is lower, the vacancy costs less by as much.", "The values leave out spin–orbit coupling."], "structure": {"cell": {"a": 2.912, "c": 2.836}, "sites": [["W", "1a", 0, 0, 0], ["C", "1d", "1/3", "2/3", 0.5]], "relaxed_in": "r²SCAN", "starting_structure": "a measured one from the Crystallography Open Database"}, "values": {"formation_energy_with_its_atom_put_in_its_element_eV": 6.46, "the_same_with_no_atom_moved_eV": 7.39, "element_as": "bcc W (space group Im-3m)", "change_of_net_moment_muB": 0.0}, "ground_state": {"method": "r²SCAN", "program": "dft", "energy_above_hull_meV_per_atom": 0, "magnetic_order": "none"}, "notes_on_the_results": {"notes": ["Relaxing moves the nearest atoms: 6 C by 0.11 Å outwards on average.", "A learned potential (PET-OMat) gave DFT its first guess, and found no other low minimum by pushing the atoms around this vacancy."]}, "run_times": {"this_property": ["The learned potential PET-OMat, relaxations of a supercell with a vacancy (63 atoms, 1 defect position): 29 s on 16 vCPUs (Intel Xeon).", "r²SCAN relaxation in a fixed cell, 2 runs (3×3×3 k-mesh, 4 steps): 89 s (64 atoms) and 2.2 min (63 atoms) on 16 vCPUs (AMD EPYC).", "r²SCAN single point, 4 runs (63 atoms): from 17 s (3×3×3 k-mesh) to 2.0 min (6×6×6 k-mesh) on 16 vCPUs (AMD EPYC), summing to 5.3 min.", "r²SCAN single point, 2 runs (2 atoms): 2 s (864 k-points) and 12 s (6,912 k-points) on 4 vCPUs (AMD EPYC).", "Together these used 2.5 vCPU-hours.", "Its runs, timed or not, include those on the perfect crystal, but not any shared ones behind its element's energy."]}}